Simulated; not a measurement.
{"formula": "ScCoCuGa", "space_group": "F-43m", "property": "plasma frequency and Fermi velocity", "method": {"name": "r²SCAN", "program": "The DFT code and BoltzTraP2 26.3.1", "known_error": "In our tests on 28 metals, its plasma frequencies missed the measured ones by 13% in the median and were mostly too high, most of all in the magnets Fe and FeSn, at 1.7 and 2.6 times the measured."}, "notes": ["BoltzTraP2 interpolated the bands from 180 irreducible k-points. The sums over the Fermi surface are at 300 K, without spin–orbit coupling. The plasma frequency is Drude's, unscreened. All electrons are taken to have one mean free path λ, which isn't calculated. Correlations that make electrons heavier are left out.", "These are the figures of the magnetic order that is given, and can change much with that order.", "The remaining notes are on the crystal's structure and ground state.", "r²SCAN puts the magnetic metals Cr, Fe and Co too low in energy beside many of their compounds, so one that has been made can seem unstable, most of all where that element is among its competing phases.", "r²SCAN can give a metal moments that are too large, or that the real one lacks, and can choose the wrong order."], "values": {"plasma_frequency_eV": 3.87, "rms_fermi_velocity_1e5_m_per_s": 4.38, "resistivity_times_mean_free_path_1e-16_ohm_m2": 15.7}, "structure": {"cell": {"a": 6.107}, "sites": [["Sc", "4a", 0, 0, 0], ["Co", "4c", 0.25, 0.25, 0.25], ["Cu", "4d", 0.75, 0.75, 0.75], ["Ga", "4b", 0.5, 0.5, 0.5]], "relaxed_in": "r²SCAN", "starting_structure": "a calculated one from the Open Quantum Materials Database"}, "ground_state": {"method": "r²SCAN", "program": "dft", "energy_above_hull_meV_per_atom": 72, "magnetic_order": "antiferromagnetic"}, "notes_on_the_results": {"notes": ["On their own k-mesh, these sums have 0.43 states per eV and atom at the Fermi level."]}, "run_times": {"this_property": ["r²SCAN single point with band energies, 3 runs (8 atoms, 768 k-points, spin-polarised): from 13 s (bands at 75 k-points) to 31 s (bands at 320 k-points) on 16 vCPUs (AMD EPYC), summing to 67 s.", "BoltzTraP2, band interpolation and Boltzmann transport, 2 runs (8 atoms, 10 bands): 7 s (75 irreducible k-points) and 7 s (180 irreducible k-points) on 4 vCPUs (Intel Xeon).", "Together these used 19 vCPU-minutes."]}}